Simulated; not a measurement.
{"formula": "C10H12N2O6SZn", "space_group": "C2/c", "property": "spin–orbit splittings at the band edges", "method": {"name": "r²SCAN with spin–orbit coupling", "program": "dft", "known_error": "In our tests on 11 semiconductors with no atom heavier than tellurium, r²SCAN's split-off energies were typically 5% under the measured ones (in Carrier and Wei, arXiv:cond-mat/0403409), while its gaps are usually too narrow, and its spin splittings have had only one test against measurement (Sakano et al., arXiv:1205.3005)."}, "notes": ["The bands, and so the gap, were made self-consistent with spin–orbit coupling, with no atom moved.", "The crystal has an inversion, which with time reversal keeps every level twofold, so no band's spins are split.", "Coordinates of k are in the reciprocal axes of the conventional cell.", "The remaining notes are on the crystal's structure and ground state.", "The gap in r²SCAN+rVV10 is typically 20 to 30% too narrow, by our tests."], "values": {"r²SCAN_gap_without_the_coupling_eV": 3.26, "r²SCAN_gap_with_the_coupling_eV": 3.26, "valence_top_at": "zone-boundary point k = (1, 0, 0)", "conduction_bottom_at": "near k = (0.92, 0.08, −0.25)", "valence_spin_splitting_meV": 0, "valence_spin_splitting_coefficient_α_eV_Å": 0, "conduction_spin_splitting_meV": 0, "conduction_spin_splitting_coefficient_α_eV_Å": 0}, "structure": {"cell": {"a": 15.142, "b": 12.583, "c": 6.641, "beta": 104.01}, "sites": [["N", "8f", 0.0896, 0.1452, 0.2775], ["H", "8f", 0.069, 0.1212, 0.7697], ["H", "8f", 0.0979, 0.3963, 0.1046], ["H", "8f", 0.0896, 0.4552, 0.3042], ["H", "8f", 0.2069, 0.2322, 0.3148], ["H", "8f", 0.1922, 0.4264, 0.6557], ["H", "8f", 0.2362, 0.1071, 0.8256], ["Zn", "4e", 0, 0.2738, 0.25], ["C", "8f", 0.05, 0.0491, 0.2657], ["C", "8f", 0.1013, 0.044, 0.7824], ["C", "8f", 0.1797, 0.1522, 0.3064], ["C", "8f", 0.1948, 0.0361, 0.8126], ["C", "8f", 0.2353, 0.0636, 0.3246], ["O", "8f", 0.0266, 0.2772, 0.5922], ["O", "8f", 0.078, 0.4134, 0.8539], ["O", "8f", 0.1009, 0.3841, 0.2538], ["S", "4e", 0, 0.6554, 0.25]], "relaxed_in": "r²SCAN+rVV10", "starting_structure": "a measured one from the Crystallography Open Database"}, "ground_state": {"method": "r²SCAN+rVV10", "program": "dft", "energy_above_hull_meV_per_atom": 180, "magnetic_order": "none"}, "notes_on_the_results": {"notes": ["Without the coupling, neither edge is a threefold level that lies clear of the other bands, so no split-off energy is given."]}, "run_times": {"this_property": ["r²SCAN single point, 2 runs (64 atoms): 9 s (18 k-points) and 16 s (75 k-points) on 16 vCPUs (AMD EPYC).", "r²SCAN single point with band energies, 3 runs (64 atoms, 18 k-points): from 11 s (bands at 9 k-points) to 29 s (bands at 68 k-points) on 16 vCPUs (AMD EPYC), summing to 58 s.", "r²SCAN+SOC single point with band energies (64 atoms, 18 k-points, with a search for the band edges over many further k-points): 40 s on 16 vCPUs (AMD EPYC).", "Together these used 33 vCPU-minutes."]}}